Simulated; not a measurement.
{"formula": "IrCuGe4", "space_group": "I4/mcm", "property": "plasma frequency and Fermi velocity", "method": {"name": "r²SCAN", "program": "The DFT code and BoltzTraP2 26.3.1", "known_error": "In our tests on 28 metals, its plasma frequencies missed the measured ones by 13% in the median and were mostly too high, most of all in the magnets Fe and FeSn, at 1.7 and 2.6 times the measured."}, "notes": ["BoltzTraP2 interpolated the bands from 288 irreducible k-points. The sums over the Fermi surface are at 300 K, without spin–orbit coupling. The plasma frequency is Drude's, unscreened. All electrons are taken to have one mean free path λ, which isn't calculated. Correlations that make electrons heavier are left out."], "structure": {"cell": {"a": 6.077, "c": 10.308}, "sites": [["Ir", "4a", 0, 0, 0.25], ["Cu", "4c", 0, 0, 0], ["Ge", "16l", 0.1482, 0.6482, 0.1308]], "relaxed_in": "r²SCAN", "starting_structure": "a calculated one from the Alexandria database"}, "values": {"plasma_frequency_eV": 2.63, "rms_fermi_velocity_1e5_m_per_s": 5.37, "resistivity_times_mean_free_path_1e-16_ohm_m2": 41.4, "lowest_plasma_frequency_eV": 1.7, "highest_plasma_frequency_eV": 3.88, "resistivity_times_mean_free_path_along_best_axis_1e-16_ohm_m2": 20.7, "resistivity_times_mean_free_path_along_worst_axis_1e-16_ohm_m2": 83.3}, "ground_state": {"method": "r²SCAN", "program": "dft", "energy_above_hull_meV_per_atom": 111, "magnetic_order": "none"}, "notes_on_the_results": {"notes": ["The plasma frequency is 1.70 eV in the ab plane and 3.88 along c, with a root mean square of 2.63. On their own k-mesh, these sums have 0.15 states per eV and atom at the Fermi level.", "The resistivity times λ is 83.3 × 10⁻¹⁶ Ω m² in the ab plane and 20.7 along c, with a harmonic mean of 41.4."]}, "run_times": {"this_property": ["r²SCAN single point with band energies (12 atoms, 245 k-points, bands at 50 k-points): 28 s on 4 vCPUs (Intel Xeon).", "r²SCAN single point with band energies, 4 runs (12 atoms, 245 k-points): from 6 s (bands at 114 k-points) to 26 s (bands at 288 k-points) on 16 vCPUs, summing to 61 s.", "BoltzTraP2, band interpolation and Boltzmann transport, 3 runs (12 atoms, 7 bands): from 8 s (50 irreducible k-points) to 9 s (288 irreducible k-points) on 4 vCPUs (AMD EPYC), summing to 26 s.", "Together these used 20 vCPU-minutes."]}}